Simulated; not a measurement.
{"formula": "Sn(SeO3)2", "space_group": "P2_1/c", "property": "orbital make-up of the electronic states", "method": {"name": "r²SCAN, with Löwdin's projections of the states", "program": "our DFT code", "known_error": "In our tests on 61 crystals, our DFT code and VASP agreed within 0.05 eV on a centre and 1 point on a share nine times in ten, but another choice of orbitals often changes a share by 10 to 60% of itself, and typically moves a centre by 0.1 eV, or by 0.3 for an early metal's d and 0.7 for a metal's p."}, "notes": ["Our DFT code projects the states on free atoms' orbitals, made orthogonal by Löwdin's method, and our own script averages over energy, so counts and shares are approximate.", "A shell's centre is the mean energy of the middle 80% of its filled states, over all its element's atoms, and its marks are the means around their 10% and 90% points. Its count includes its share of the bonds, so a formally empty shell has one too.", "What a shell has below the lowest energy that is counted, as in the 2s bands of N, O and F, is left out, so its count can be short.", "Energies are from the valence-band top, and states are counted down to −12 eV, or −17 for Sn 5s. A shell may have gaps between its marks, so its centre is a mean and needn't be a level. Weight in a distant band can pull a mark far out, and the centre too.", "The shares of the highest filled and the lowest empty state are means over any states that are degenerate with them. Those within 0.3 eV can differ, since a flatter band nearby can outweigh that state.", "The rest of the states lies in shells that aren't named, such as most elements' outer s, or in no orbital, as between the atoms.", "These states are calculated without spin–orbit coupling, which would split Se 4p and Sn 5p.", "The remaining notes are on the crystal's structure and ground state.", "The gap in r²SCAN is typically 20 to 30% too narrow, by our tests."], "values": {"filled_shells": {"Sn 5s": {"electrons_per_atom": 0.6, "centre_eV": -7.32, "lower_mark_eV": -11.3, "upper_mark_eV": -3.0}, "Sn 5p": {"electrons_per_atom": 1.0, "centre_eV": -4.85, "lower_mark_eV": -9.4, "upper_mark_eV": -1.7}, "Se 4p": {"electrons_per_atom": 2.1, "centre_eV": -4.64, "lower_mark_eV": -6.7, "upper_mark_eV": -1.1}, "O 2p": {"electrons_per_atom": 4.9, "centre_eV": -2.54, "lower_mark_eV": -6.6, "upper_mark_eV": -0.6}}, "shares_within_0.3_eV_of_the_valence_band_top_percent": {"O 2p": 79, "Se 4p": 10, "the rest": 11}, "shares_within_0.3_eV_of_the_conduction_band_bottom_percent": {"Sn 5s": 34, "Se 4p": 27, "O 2p": 19, "Sn 5p": 1, "the rest": 20}, "shares_of_the_highest_filled_state_percent": {"O 2p": 74, "Se 4p": 12, "the rest": 13}, "shares_of_the_lowest_empty_state_percent": {"Sn 5s": 36, "Se 4p": 26, "O 2p": 18, "the rest": 21}}, "structure": {"cell": {"a": 4.809, "b": 8.595, "c": 7.032, "beta": 111.4}, "sites": [["Sn", "2a", 0, 0, 0], ["Se", "4e", 0.3615, 0.1506, 0.6878], ["O", "4e", 0.0825, 0.0642, 0.7429], ["O", "4e", 0.2779, 0.1571, 0.198], ["O", "4e", 0.3496, 0.6536, 0.5798]], "relaxed_in": "r²SCAN", "starting_structure": "a calculated one from the Materials Project"}, "ground_state": {"method": "r²SCAN", "program": "our DFT code", "energy_above_hull_meV_per_atom": 0, "magnetic_order": "none"}, "run_times": {"this_property": ["Our DFT code, r²SCAN single point with density of states (18 atoms, 72 k-points, 756-point k-mesh for the density of states): 25 s on 16 vCPUs (AMD EPYC)."]}}